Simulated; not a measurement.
{"formula": "C12H16Cl2N2Si", "space_group": "P-1", "property": "electric field gradients and quadrupole couplings", "method": {"name": "r²SCAN+rVV10", "program": "dft", "known_error": "In our tests on 74 crystals, 83 quadrupole couplings of various elements lay typically 10% from the measured ones, and within 25% four times in five, though small ones can be far off."}, "notes": ["The gradients are for atoms at rest. Vzz is the tensor's principal value of largest size. A coupling is the size of eQVzz/h, for the isotope's tabulated quadrupole moment Q (Stone, IAEA, INDC(NDS)-0833, 2021). A site's number counts its element's sites in the structure's order.", "Our tests had no ²H, and no ¹⁴N in a molecule. Where water or a CH₃, NH₃ or NH₄ group turns, a measured coupling is an average, and can be far smaller.", "The remaining notes are on the crystal's structure and ground state.", "In a crystal of molecules, the gap in r²SCAN+rVV10 was typically 35 to 45% narrower than by G₀W₀ in our tests."], "caution": "Some of these results are doubtful; see the notes after them.", "values": {"sites": {"N": {"Vzz_1e21_V_per_m2": -4.85, "asymmetry": 0.05, "isotope": "14N", "quadrupole_coupling_size_MHz": 2.39, "highest_NQR_line_MHz": 1.82}, "H1": {"Vzz_1e21_V_per_m2": 2.8, "asymmetry": 0.08, "isotope": "2H", "quadrupole_coupling_size_MHz": 0.194, "highest_NQR_line_MHz": 0.149}, "H2": {"Vzz_1e21_V_per_m2": 1.35, "asymmetry": 0.12, "isotope": "2H", "quadrupole_coupling_size_MHz": 0.094, "highest_NQR_line_MHz": 0.073}, "H3": {"Vzz_1e21_V_per_m2": 2.76, "asymmetry": 0.03, "isotope": "2H", "quadrupole_coupling_size_MHz": 0.191, "highest_NQR_line_MHz": 0.145}, "H4": {"Vzz_1e21_V_per_m2": 2.81, "asymmetry": 0.03, "isotope": "2H", "quadrupole_coupling_size_MHz": 0.194, "highest_NQR_line_MHz": 0.147}, "H5": {"Vzz_1e21_V_per_m2": 2.79, "asymmetry": 0.04, "isotope": "2H", "quadrupole_coupling_size_MHz": 0.193, "highest_NQR_line_MHz": 0.147}, "H6": {"Vzz_1e21_V_per_m2": 2.78, "asymmetry": 0.02, "isotope": "2H", "quadrupole_coupling_size_MHz": 0.192, "highest_NQR_line_MHz": 0.145}, "H7": {"Vzz_1e21_V_per_m2": 2.79, "asymmetry": 0.06, "isotope": "2H", "quadrupole_coupling_size_MHz": 0.193, "highest_NQR_line_MHz": 0.147}, "H8": {"Vzz_1e21_V_per_m2": 2.77, "asymmetry": 0.05, "isotope": "2H", "quadrupole_coupling_size_MHz": 0.191, "highest_NQR_line_MHz": 0.146}, "Si": {"Vzz_1e21_V_per_m2": -12.4, "asymmetry": 0.23}, "C1": {"Vzz_1e21_V_per_m2": -2.59, "asymmetry": 0.92}, "C2": {"Vzz_1e21_V_per_m2": 1.02, "asymmetry": 0.47}, "C3": {"Vzz_1e21_V_per_m2": 3.3, "asymmetry": 0.11}, "C4": {"Vzz_1e21_V_per_m2": 3.25, "asymmetry": 0.13}, "C5": {"Vzz_1e21_V_per_m2": 3.8, "asymmetry": 0.05}, "C6": {"Vzz_1e21_V_per_m2": -2.89, "asymmetry": 0.92}, "Cl": {"Vzz_1e21_V_per_m2": 12.8, "asymmetry": 0.03, "Vzz_axis": "towards a neighbouring Si", "isotope": "35Cl", "quadrupole_coupling_size_MHz": 25.4, "highest_NQR_line_MHz": 12.7}}}, "structure": {"cell": {"a": 5.911, "b": 7.277, "c": 8.363, "alpha": 67.12, "beta": 77.63, "gamma": 79.59}, "sites": [["N", "2i", 0.2506, 0.8695, 0.8712], ["H", "2i", 0.0529, 0.93, 0.6789], ["H", "2i", 0.1654, 1.002, 0.1094], ["H", "2i", 0.1741, 0.7016, 0.478], ["H", "2i", 0.2151, 0.3752, 0.0992], ["H", "2i", 0.27, 0.3935, 0.3801], ["H", "2i", 0.3274, 0.9125, 0.3577], ["H", "2i", 0.4655, 0.7977, 0.0568], ["H", "2i", 0.4787, 0.6717, 0.4041], ["Si", "1a", 0, 0, 0], ["C", "2i", 0.2192, 0.8599, 0.7209], ["C", "2i", 0.339, 0.7615, 0.4578], ["C", "2i", 0.3736, 0.3078, 0.1543], ["C", "2i", 0.386, 0.7668, 0.6243], ["C", "2i", 0.4058, 0.3181, 0.3102], ["C", "2i", 0.4503, 0.7872, 0.9338], ["Cl", "2i", 0.0905, 0.3102, 0.8008]], "relaxed_in": "r²SCAN+rVV10", "starting_structure": "a measured one from the Crystallography Open Database"}, "ground_state": {"method": "r²SCAN+rVV10", "program": "dft", "energy_above_hull_meV_per_atom": 190, "magnetic_order": "none"}, "notes_on_the_results": {"notes": ["By Löwdin's projections, Cl's p orbital along the axis of Vzz holds 1.68 electrons, and the two across it 1.95 each on average. These counts move charge from anions to cations, so they compare only between sites with like neighbours, and to about 0.03 electron. In our tests such counts followed large changes of a gradient, but not always those of about 10%.", "Where the asymmetry is near 1, Vzz's sign and axis say little.", "The remaining notes are on the crystal's structure and ground state.", "Its volume ends 6% smaller than in the measured structure from which it began. The calculation leaves out thermal and zero-point expansion."]}, "run_times": {"this_property": ["r²SCAN+rVV10 single point with electric field gradients (33 atoms, 140 k-points): 7 s on 16 vCPUs (AMD EPYC).", "r²SCAN+rVV10 single point (33 atoms, 140 k-points): 17 s on 16 vCPUs (AMD EPYC).", "Together these used 6.4 vCPU-minutes."]}}